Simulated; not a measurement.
{"formula": "Y2Pd9In", "space_group": "P4/mmm", "property": "optical response and colour of a metal", "method": {"name": "r²SCAN", "program": "dft", "known_error": "In our tests on 21 metals, its reflectance near 633 nm missed the measured one by 4 percentage points in the median, but by 19 to 28 in copper, TiN and AuAl₂, and in an earlier test by 38 in VN."}, "notes": ["The spectrum is that of independent particles, without local fields or spin–orbit coupling. The free electrons' damping isn't calculated, but taken as 0.1 eV. The transitions between bands are smeared by 0.1 eV, and their lifetimes, which would smooth peaks and dips, are left out.", "A reflectance is a flat surface's at normal incidence, and the colour is that of its mirror reflection in daylight. They and ε are means over polarisations. The film is free-standing and has that mean ε, and the sunlight is AM1.5G. The sphere is far smaller than the wavelength, and a value for a range is a mean over photon energy.", "The lowest plasmon is taken as the first energy at which ε₁ rises through zero with an ε₂ under 2, or under 5 if that zero is sharp. The strongest peak of energy loss can lie far higher. Over 8 eV ε₁ often grazes zero, so the plasmon can be many eV wide, and another zero could have counted. Its energy hasn't been tested against measurement."], "values": {"unscreened_plasma_energy_of_free_electrons_eV": 3.47, "least_unscreened_plasma_energy_over_polarisations_eV": 2.51, "polarisation_of_plasmon_and_onset": "across c", "lowest_plasmon_eV": 9.44, "interband_onset_eV": null, "reflectance_percent": {"450 nm": 56, "550 nm": 54, "633 nm": 51, "650 nm": 51}, "permittivity_at_633_nm": {"ε1": 9.6, "ε2": 23}, "interband_ε2": {"0.5 eV": 68, "0.75 eV": 35, "1 eV": 23, "1.25 eV": 16, "1.5 eV": 18, "2 eV": 23, "3 eV": 17, "5 eV": 8.2}, "colour_CIELAB": {"L*": 78, "a*": -1, "b*": -2, "C*": 3}, "sunlight_absorbed_by_an_opaque_piece_percent": 45, "daylight_through_a_10_nm_film_percent": 18, "width_of_hyperbolic_range_eV": 0.0, "absorption_of_a_small_sphere_in_water_um2_per_um3": {"400 to 700 nm": 12, "700 to 1350 nm": 6.0}, "mean_interband_ε2_from_800_to_2500_nm": 28}, "structure": {"cell": {"a": 4.077, "c": 12.122}, "sites": [["Y", "2g", 0, 0, 0.3292], ["Pd", "1c", 0.5, 0.5, 0], ["Pd", "2e", 0, 0.5, 0.5], ["Pd", "2h", 0.5, 0.5, 0.3313], ["Pd", "4i", 0, 0.5, 0.1603], ["In", "1a", 0, 0, 0]], "relaxed_in": "r²SCAN", "starting_structure": "a calculated one from the Alexandria database"}, "ground_state": {"method": "r²SCAN", "program": "dft", "energy_above_hull_meV_per_atom": 9, "magnetic_order": "none"}, "notes_on_the_results": {"notes": ["The free electrons' plasma energy is 3.47 eV (3.9 across c and 2.5 along c). The plasmon is given for light polarised across c, where the crystal conducts best. That polarisation's ε₁ first rises through zero at 1.12 eV, but with an ε₂ of 16 that is too damped to count as a plasmon. The lowest zero that is sharp, or has little loss, is the plasmon at 9.44 eV.", "Up to 8 eV, the mean ε₂ of the transitions between bands has a local peak of 24 at 2.2 eV. For light polarised across c, the ε₂ of the transitions between bands is already over 1 at 0.3 eV, the lowest energy that is looked at, so no onset is given. A clear window, in which it stays under 1 just above the plasmon, is looked for only where the plasmon lies under 5 eV.", "At 633 nm, depending on the polarisation, it reflects 50% across c and 53% along c, a contrast of 2 points by the unrounded values.", "The absorption of a small sphere of it in water has no strong, clear peak between 0.5 and 5 eV, but rises to 63 μm² per μm³ by 5 eV. The sphere's plasmon needs ε₁ near −3.5 and a small ε₂.", "From 0.3 eV, the lowest energy that is looked at, to 0.54 eV, ε₁ is negative for one polarisation and positive for another, and that is the widest of several such stretches. But to count as hyperbolic it has to be larger in size than ε₂ in both, and no such range is 0.05 eV wide. Within that stretch it comes nearest at 0.38 eV, where ε is −49 + 78i across c and 26 + 87i along c."]}, "run_times": {"this_property": ["r²SCAN single point with independent-particle optics (12 atoms, 288 k-points, 215 bands, k·p interpolation between the k-points): 5.9 min on 4 vCPUs (Intel Xeon)."]}}